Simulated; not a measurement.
{"formula": "Sr2NiPt4Sb3", "space_group": "P-4m2", "property": "Mössbauer parameters", "of": {"nucleus": "121Sb"}, "method": {"name": "r²SCAN", "program": "dft", "known_error": "In our tests its isomer shifts missed 16 measured ones by 0.5 mm/s on average, and its quadrupole couplings missed 83 measured ones of various elements, three of them Sb's, by 10% in the median."}, "notes": ["The parameters are for atoms at rest. Velocities are for the γ ray of 37.13 keV. The coupling is eQVzz, for the ground level's tabulated quadrupole moment Q of −543 mb (Stone, IAEA, INDC(NDS)-0833, 2021). A site's number counts its element's sites in the structure's order.", "The hyperfine field rests on the calculated magnetic order, leaves out its orbital and dipolar parts, and isn't given as a value. At Sb in Pd₂MnSb it was 15% too large (Phys. Rev. C 13, OSTI 7362589).", "The isomer shift is against InSb, from the density at the nucleus by a straight line that is fitted to the measured shifts of 16 sites. In our tests that line put InSb itself at +0.47 mm/s, and not at zero. How well it ranks similar crystals hasn't been tested.", "Spin–orbit coupling is left out, which can move the gradients at and beside Pt and Sb. In our tests it moved some heavy elements' by next to nothing, and Bi's in Bi₂Se₃ by over half.", "The gradients are those of the magnetic state, whose order, uneven filling of the orbitals or slight distortion can give a site a gradient or an asymmetry that the structure's symmetry forbids.", "A range runs over a site's atoms, which the magnetic state makes differ.", "The remaining notes are on the crystal's structure and ground state.", "r²SCAN can give a metal moments that are too large, or that the real one lacks, and can choose the wrong order."], "caution": "Some of these results are doubtful; see the notes after them.", "values": {"sites": {"Sb1": {"isomer_shift_mm_per_s": 1.9, "quadrupole_coupling_mm_per_s": 1.01, "Vzz_1e21_V_per_m2": -2.3, "asymmetry": 0.13, "Vzz_axis": "along c", "contact_hyperfine_field_T": null}, "Sb2": {"isomer_shift_mm_per_s": {"from": 1.67, "to": 1.79}, "quadrupole_coupling_mm_per_s": {"from": -0.53, "to": 0.35}, "Vzz_1e21_V_per_m2": {"from": -0.8, "to": 1.2}, "asymmetry": {"from": 0.6, "to": 0.62}, "contact_hyperfine_field_T": null}}, "mean_isomer_shift_mm_per_s": 1.78}, "structure": {"cell": {"a": 4.593, "c": 10.422}, "sites": [["Sr", "2g", 0, 0.5, 0.245], ["Ni", "1a", 0, 0, 0], ["Pt", "1c", 0.5, 0.5, 0.5], ["Pt", "1d", 0, 0, 0.5], ["Pt", "2g", 0, 0.5, 0.883], ["Sb", "1b", 0.5, 0.5, 0], ["Sb", "2g", 0, 0.5, 0.6321]], "relaxed_in": "r²SCAN", "starting_structure": "a calculated one from the Alexandria database"}, "ground_state": {"method": "r²SCAN", "program": "dft", "energy_above_hull_meV_per_atom": 37, "magnetic_order": "ferromagnetic", "kind_of_order_is_decided_in_this_method": false}, "notes_on_the_results": {"notes": ["At Sb1 the calculation gives a contact hyperfine field of +5.2 T, counted as positive along the crystal's net spin moment.", "At Sb2, a coarser mesh of k-points changes the quadrupole coupling by 0.09 mm/s.", "At Sb2 the calculation gives a contact hyperfine field of 0.0 to +5.4 T, counted as positive along the crystal's net spin moment.", "By Löwdin's projections, Sb1's valence shell holds 1.50 s and 3.59 p electrons, of which the p orbital along the axis of Vzz holds 1.19 electrons, and the two across it 1.20 each on average; Sb2's valence shell holds 1.53 s and 3.44 p electrons, of which the p orbital along the axis of Vzz holds 1.16 electrons, and the two across it 1.14 each on average. These counts move charge from anions to cations, so they compare only between sites with like neighbours, and to about 0.03 electron. In our tests an imbalance of under 0.2 electron followed the gradient poorly. In a few test crystals an s electron was worth about −19 mm/s of shift, and a p electron +1.", "The remaining notes are on the crystal's structure and ground state.", "The magnetic order is undecided, since the lowest states are too close to rank with confidence.", "A distortion to a lower symmetry shifts atoms by up to 0.04 Å, which is averaged out in the structure that is given."]}, "run_times": {"this_property": ["r²SCAN single point with electric field gradients, 2 runs (20 atoms, spin-polarised): 3.3 min (216 k-points) and 7.7 min (432 k-points) on 16 vCPUs (AMD EPYC).", "r²SCAN single point with electric field gradients, with its SCF unconverged (20 atoms, 216 k-points, spin-polarised): 13 min on 16 vCPUs (AMD EPYC).", "r²SCAN single point (20 atoms, 256 k-points, spin-polarised): 4.4 min on 16 vCPUs (AMD EPYC).", "Together these used 7.7 vCPU-hours."]}}